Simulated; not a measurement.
{"formula": "LiHSO4", "space_group": "P2_1/c", "property": "Seebeck coefficient against doping and temperature", "of": {"carriers": "electrons"}, "method": {"name": "Boltzmann equation at a constant relaxation time, on r²SCAN's bands with spin–orbit coupling and without rVV10", "program": "The DFT code and BoltzTraP2 26.3.1", "known_error": "In our only tests with gaps over 1 eV in r²SCAN, on three oxides and TiCoSb, whose gaps reach 2.2 eV, it fell short of all 14 measured coefficients, typically by a third. Our checks add no k-points between the lines that a note describes, so a value can occasionally be off by several times what they show, above all where many bands cross near an edge, as in a supercell."}, "notes": ["Each mass is that of one parabolic band with as many electrons and the same conductivity or Seebeck coefficient.", "The values without an axis are for grains of all orientations side by side. In so low a symmetry the axes are the conductivity's principal ones, which are found anew at each doping and temperature.", "While one sign of carrier conducts, the coefficient depends on how the relaxation time changes with energy, and not on its length. The second set of values has scattering in proportion to the density of states, which in doped crystals missed measurements by more, nearly always falling short, and sometimes had the wrong sign.", "The highest power factor is sought among the dopings of 10¹⁷ to 10²¹ per cm³ that give the coefficient the carriers' own sign, and leave the Fermi level within 0.5 eV of the gap.", "Doping only moves the Fermi level in the static crystal's bands, which is crude at 10²¹ per cm³. Phonon drag and polarons are left out, and whether the crystal can be so doped or so heated isn't calculated.", "The remaining notes are on the crystal's structure and ground state.", "The gap in r²SCAN+rVV10 is typically 20 to 30% too narrow, by our tests."], "caution": "Some of these results are doubtful; see the notes after them.", "structure": {"cell": {"a": 4.928, "b": 7.199, "c": 8.564, "beta": 92.77}, "sites": [["Li", "4e", 0.0128, 0.1978, 0.0047], ["H", "4e", 0.3426, 0.6165, 0.2684], ["S", "4e", 0.2901, 0.5164, 0.7887], ["O", "4e", 0.1793, 0.5083, 0.6265], ["O", "4e", 0.1937, 0.1336, 0.3825], ["O", "4e", 0.2506, 0.7001, 0.8582], ["O", "4e", 0.3955, 0.0024, 0.7165]], "relaxed_in": "r²SCAN+rVV10", "starting_structure": "a calculated one from the Materials Project"}, "values": {"net_doping_per_cm3": [1e+18, 1e+19, 1e+20, 1e+21], "seebeck_coefficient_microvolt_per_K": {"300 K": [-429, -236, -82, null], "600 K": [-519, -323, -143, null], "900 K": [-573, -375, -188, null]}, "seebeck_coefficient_with_scattering_by_density_of_states_microvolt_per_K": {"300 K": [-384, -195, -55, null], "600 K": [-472, -277, -105, null], "900 K": [-524, -327, -144, null]}, "seebeck_coefficient_by_axis_microvolt_per_K": {"best conducting": {"300 K": [-429, -236, -82, null], "600 K": [-520, -324, -145, null], "900 K": [-574, -377, -190, null]}, "second": {"300 K": [-429, -236, -81, null], "600 K": [-519, -323, -143, null], "900 K": [-573, -375, -188, null]}, "third": {"300 K": [-429, -236, -81, null], "600 K": [-519, -322, -142, null], "900 K": [-571, -374, -186, null]}}, "conductivity_over_relaxation_time_1e18_per_ohm_m_s": {"300 K": [0.046, 0.46, 4.4, null], "600 K": [0.045, 0.45, 4.4, null], "900 K": [0.044, 0.44, 4.3, null]}, "conductivity_over_relaxation_time_by_axis_1e18_per_ohm_m_s": {"best conducting": {"300 K": [0.049, 0.49, 4.8, null], "600 K": [0.048, 0.48, 4.8, null], "900 K": [0.048, 0.48, 4.7, null]}, "second": {"300 K": [0.045, 0.44, 4.3, null], "600 K": [0.043, 0.43, 4.2, null], "900 K": [0.042, 0.42, 4.1, null]}, "third": {"300 K": [0.044, 0.43, 4.2, null], "600 K": [0.042, 0.42, 4.1, null], "900 K": [0.041, 0.41, 4.0, null]}}, "fermi_level_above_the_conduction_band_bottom_eV": {"300 K": [-0.06, 0.0, 0.12, null], "600 K": [-0.18, -0.06, 0.1, null], "900 K": [-0.32, -0.14, 0.07, null]}, "conductivity_mass_in_electron_masses": {"300 K": [0.61, 0.62, 0.63, null], "600 K": [0.63, 0.63, 0.64, null], "900 K": [0.65, 0.65, 0.66, null]}, "seebeck_mass_in_electron_masses": {"300 K": [0.6, 0.61, 0.61, null], "600 K": [0.61, 0.61, 0.62, null], "900 K": [0.62, 0.62, 0.62, null]}, "highest_power_factor_over_relaxation_time_1e10_W_per_m_K2_s": {"300 K": 3.2, "600 K": 9.0, "900 K": 16}, "doping_at_that_power_factor_per_cm3": {"300 K": 4e+19, "600 K": 1e+20, "900 K": 2e+20}, "seebeck_coefficient_at_that_power_factor_microvolt_per_K": {"300 K": -129, "600 K": -133, "900 K": -134}, "gap_of_these_bands_eV": 7.01}, "ground_state": {"method": "r²SCAN+rVV10", "program": "dft", "energy_above_hull_meV_per_atom": 0, "magnetic_order": "none"}, "notes_on_the_results": {"notes": ["The bands have a gap of 7.01 eV, against a gap of 7.01 eV without spin–orbit coupling.", "Within 0.3 eV of their bottom, the conduction bands have minima at Γ (one valley).", "The sums count the calculated bands' states within 1.2 eV of the band edges, with BoltzTraP2's limit on the Fermi function's argument (fd._FD_XMAX) set to 60. For the second set, our script finds the mean squared velocity at each energy in bins of 0.005 meV, on up to eight randomly shifted k-meshes.", "BoltzTraP2 interpolated the bands from 435 k-points that symmetry leaves distinct, and misses further points near the edges by about 1 meV. The crystal's lattice planes lie up to 8.6 Å apart, so each k-point near a band edge was put on a line of 12 across the zone, at right angles to those planes. As a check, the sums were repeated with lines of half as many, and with a Fourier series that is smoother from one line to the next, each time with other random shifts. That changes the given tables of Seebeck coefficients and conductivities by 5% or less, with a coefficient's size taken as at least 86 μV/K and at most 500.", "A null Seebeck coefficient at one doping is where the Fermi level would lie over 0.5 eV beyond the gap, which wasn't calculated."]}, "run_times": {"this_property": ["r²SCAN single point (28 atoms, 36 k-points): 14 s on 4 vCPUs (Intel Xeon).", "r²SCAN single point (28 atoms, 144 k-points): 18 s on 16 vCPUs (Intel Xeon).", "r²SCAN single point with band energies, 2 runs (28 atoms, 36 k-points): 5 s (bands at 28 k-points) and 21 s (bands at 91 k-points) on 16 vCPUs.", "r²SCAN+SOC single point with band energies, 3 runs (28 atoms, 36 k-points): from 20 s (bands at 35 k-points) to 71 s (bands at 82 k-points) on 16 vCPUs (Intel Xeon), summing to 2.3 min.", "r²SCAN+SOC single point with band energies, 2 runs (28 atoms, 36 k-points, bands at 156 k-points): 2.1 to 2.2 min each on 16 vCPUs (Intel Xeon).", "BoltzTraP2, band interpolation and Boltzmann transport, 3 runs (28 atoms, 14 bands): from 21 s to 39 s (both of those: 435 irreducible k-points) on 4 vCPUs (AMD EPYC), summing to 98 s.", "BoltzTraP2, band interpolation and search for valleys (28 atoms, 14 bands, 129 irreducible k-points): 2 s on 4 vCPUs (AMD EPYC).", "Together these used 2.1 vCPU-hours."]}}